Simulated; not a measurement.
{"formula": "Na2AuSb", "space_group": "Cmcm", "property": "Bader charges", "method": {"name": "r²SCAN+rVV10, with Bader's analysis of the density", "program": "our DFT code", "known_error": "In our tests on over 100 crystals, our DFT code's and VASP's mean charges of an element differed by 0.01 e in the median, and by about 0.3 e at most, in perchlorates, where our DFT code's match a calculation with all the electrons."}, "notes": ["A Bader charge is not an oxidation state: in a salt it's usually smaller, and in an alloy it also counts how the atoms share the space.", "Our own script averages the atoms' charges, and gives any maximum of the density on a bond between two like atoms of a non-metal or metalloid to those atoms.", "The values leave out spin–orbit coupling.", "The remaining notes are on the crystal's structure and ground state.", "Without spin–orbit coupling, a narrow gap in r²SCAN+rVV10 of a compound of Sb, Te, Hg or Tl can be too wide as well as too narrow.", "With spin–orbit coupling a gap in r²SCAN+rVV10 is usually too narrow, so it needn't be nearer the real one than the gap without."], "structure": {"cell": {"a": 9.181, "b": 7.519, "c": 5.82}, "sites": [["Na", "8g", 0.1784, 0.3365, 0.25], ["Au", "4a", 0, 0, 0], ["Sb", "4c", 0, 0.7019, 0.25]], "relaxed_in": "r²SCAN+rVV10", "starting_structure": "a measured one from the Crystallography Open Database"}, "values": {"mean_charges_e": {"Na": 0.82, "Au": -0.71, "Sb": -0.92}, "mean_basin_volumes_Å3": {"Na": 10.4, "Au": 33.7, "Sb": 45.9}}, "ground_state": {"method": "r²SCAN+rVV10", "program": "our DFT code", "energy_above_hull_meV_per_atom": 0, "magnetic_order": "none"}, "run_times": {"this_property": ["Our DFT code, r²SCAN+rVV10 single point with Bader charges (8 atoms, 192 k-points): 18 s on 4 vCPUs (AMD EPYC)."]}}